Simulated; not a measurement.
{"formula": "La2GaSn", "space_group": "P2_1/m", "property": "orbital make-up of the electronic states", "method": {"name": "r²SCAN, with Löwdin's projections of the states", "program": "our DFT code", "known_error": "In our tests on 61 crystals, our DFT code and VASP agreed within 0.05 eV on a centre and 1 point on a share nine times in ten, but another choice of orbitals often changes a share by 10 to 60% of itself, and typically moves a centre by 0.1 eV, or by 0.3 for an early metal's d and 0.7 for a metal's p."}, "notes": ["Our DFT code projects the states on free atoms' orbitals, made orthogonal by Löwdin's method, and our own script averages over energy, so counts and shares are approximate.", "A shell's centre is the mean energy of the middle 80% of its filled states, over all its element's atoms, and its marks are the means around their 10% and 90% points. Its count includes its share of the bonds, so a formally empty shell has one too.", "Energies are from the Fermi level, and states are counted down to −12 eV, or −17 for La 5d, Ga 4s, Ga 4p, Sn 5s and Sn 5p. A shell may have gaps between its marks, so its centre is a mean and needn't be a level. Weight in a distant band can pull a mark far out, and the centre too.", "Densities of states are of both spins, and are converged to about 5%, except beside narrow peaks and in dips. Those at the Fermi level are averaged over about 0.1 eV, so beside a steep edge they take in its tail.", "The rest of the states lies in shells that aren't named, such as most elements' outer s, or in no orbital, as between the atoms. Most metals' empty p shells aren't projected on, so their neighbours' counts and shares take in part of that weight.", "The d shell of La is wide enough to take in part of the neighbours' states, so its weight in the filled states and at the Fermi level can be too high.", "The f shell of La is empty in the free atom, so its count is mixed in from other states, and its weight in the filled states and at the Fermi level depends much on the projection.", "These states are calculated without spin–orbit coupling, which would split Sn 5p.", "The remaining notes are on the crystal's structure and ground state.", "r²SCAN can give a metal moments that are too large, or that the real one lacks, and can choose the wrong order."], "caution": "The crystal's structure or ground state is in some doubt; see the notes after the results.", "values": {"filled_shells": {"La 5d": {"electrons_per_atom": 2.1, "centre_eV": -1.53, "lower_mark_eV": -5.5, "upper_mark_eV": -0.3}, "La 4f": {"electrons_per_atom": 0.1, "centre_eV": -1.21, "lower_mark_eV": -3.9, "upper_mark_eV": -0.2}, "Ga 4s": {"electrons_per_atom": 1.2, "centre_eV": -5.91, "lower_mark_eV": -8.2, "upper_mark_eV": -3.3}, "Ga 4p": {"electrons_per_atom": 2.2, "centre_eV": -1.63, "lower_mark_eV": -5.3, "upper_mark_eV": -0.5}, "Sn 5s": {"electrons_per_atom": 1.3, "centre_eV": -7.26, "lower_mark_eV": -8.4, "upper_mark_eV": -4.5}, "Sn 5p": {"electrons_per_atom": 2.8, "centre_eV": -1.97, "lower_mark_eV": -4.7, "upper_mark_eV": -0.9}}, "states_at_the_fermi_level_per_eV_per_atom": 0.44, "mean_states_per_eV_per_atom_in_ranges_from_the_fermi_level": {"−1.5 to 0 eV": 0.84, "−0.3 to 0 eV": 0.5, "0 to 0.3 eV": 0.56, "0 to 1.5 eV": 0.77}, "shares_at_the_fermi_level_percent": {"La 5d": 73, "Ga 4p": 10, "Sn 5p": 6, "La 4f": 5, "the rest": 5}, "states_at_the_fermi_level_per_eV_per_atom_of_its_element": {"La 5d": 0.64, "La 4f": 0.047, "Ga 4s": 0.008, "Ga 4p": 0.17, "Sn 5s": 0.008, "Sn 5p": 0.1}}, "structure": {"cell": {"a": 6.367, "b": 4.354, "c": 9.201, "beta": 108.06}, "sites": [["La", "2e", 0.202, 0.25, 0.4245], ["La", "2e", 0.7212, 0.25, 0.9349], ["Ga", "2e", 0.1373, 0.25, 0.7872], ["Sn", "2e", 0.6373, 0.25, 0.2857]], "relaxed_in": "r²SCAN", "starting_structure": "a calculated one from the Alexandria database"}, "ground_state": {"method": "r²SCAN", "program": "our DFT code", "energy_above_hull_meV_per_atom": 24, "magnetic_order": "ferromagnetic", "kind_of_order_is_decided_in_this_method": false}, "notes_on_the_results": {"notes": ["Within 1.5 eV of the Fermi level the density of states, per eV and atom and averaged over about 0.1 eV, is highest (1.45) at the upper end of that range. Within 1.5 eV of the Fermi level it is lowest (0.43) at −0.05 eV.", "The remaining notes are on the crystal's structure and ground state.", "The magnetic order is undecided, since the lowest states are too close to rank with confidence."]}, "run_times": {"this_property": ["Our DFT code, r²SCAN single point with density of states (8 atoms, 192 k-points, 1,320-point k-mesh for the density of states, spin-polarised): 83 s on 16 vCPUs (AMD EPYC)."]}}